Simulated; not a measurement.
{"formula": "NaN3", "space_group": "C2/m", "property": "band gap under pressure", "method": {"name": "r²SCAN, from cells of slightly less and more volume with the shape and atoms relaxed, at 0 K", "program": "dft", "known_error": "In our tests of r²SCAN on nine mostly stiff crystals without moments, the gap's dE/d ln V was on average 1.0 eV from the measured one and its dE/dP 7 meV per GPa, though a soft crystal's error per GPa can be many times that."}, "notes": ["The remaining notes are on the crystal's structure and ground state.", "r²SCAN makes azides too stable beside N₂. So an azide can seem stable though the real one would release energy by giving off N₂.", "The gap in r²SCAN is typically 20 to 30% too narrow, by our tests."], "caution": "Some of these results are doubtful; see the notes after them.", "structure": {"cell": {"a": 6.126, "b": 3.651, "c": 5.2, "beta": 105.74}, "sites": [["Na", "2a", 0, 0, 0], ["N", "2d", 0, 0.5, 0.5], ["N", "4i", 0.3941, 0, 0.2753]], "relaxed_in": "r²SCAN", "starting_structure": "a calculated one from the Materials Project"}, "values": {"gap_slope_with_pressure_meV_per_GPa": null, "gap_slope_with_log_volume_eV": null, "least_direct_gap_slope_with_log_volume_eV": -1.54, "hydrostatic_bulk_modulus_GPa": 20.3}, "measured": ["Measured: bulk modulus 17.56 GPa (equation of state)."], "ground_state": {"method": "r²SCAN", "program": "dft", "energy_above_hull_meV_per_atom": 0, "band_gap_eV": 4.49, "magnetic_order": "none"}, "notes_on_the_results": {"notes": ["With 2% less and more volume (steps of 0.02 in ln V), and the shape and atoms relaxed, the pressure changes by +0.43 and −0.38 GPa, which is a bulk modulus of 20.3 GPa. Each 1% of volume changes a by 0.51%, b by 0.29% and c by 0.43%, and the angles too.", "The r²SCAN gap changes by +36 meV when squeezed and by −27 meV when stretched. Those make no single slope. The squeezed side alone gives a dE/d ln V of −1.81 eV and the stretched side −1.35, and neither counts as a result.", "The least direct gap changes by +34 meV when squeezed and by −27 meV when stretched, so its dE/d ln V is −1.54 eV and its dE/dP is 75.9 meV per GPa."]}, "run_times": {"this_property": ["r²SCAN relaxation in a fixed cell, 9 runs (4 atoms, 672 k-points): from 9 s (1 step) to 18 s (4 steps) on 4 vCPUs (AMD EPYC), summing to 2.1 min.", "r²SCAN single point with band energies, 3 runs (4 atoms, bands at 113 k-points): from 6 s to 7 s (both of those: 192 k-points) on 4 vCPUs (AMD EPYC), summing to 19 s.", "Together these used 9.8 vCPU-minutes."]}}